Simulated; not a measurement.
{"formula": "FeBO3", "space_group": "R-3c", "property": "the electronic and static permittivities, Born charges and optical vibrations at Γ", "method": {"name": "the dielectric response, starting from the crystal as relaxed in revPBE", "program": "our DFT code", "run_in": "revPBE", "as_run": ["Our DFT code calculated the response to a field and the vibrations at Γ by perturbation theory in revPBE, for the relaxed crystal, in its magnetic order."], "by_quantity": ["birefringence: revPBE, of the electrons alone, at long wavelengths; in size", "refractive index: revPBE, of the electrons alone, at long wavelengths"], "in_general": "Perturbation theory gives the electronic permittivity and, except in most magnets, the Born charges. Where it can't take the ground state's functional, another stands in. Harmonic vibrations give the ions' part. Against measurements, r²SCAN's electronic permittivity was typically 5% off (HSE06's 2%), at worst 31% high or 66% low, and the top frequency 3%. Across 120 crystals, r²SCAN's static permittivity was typically 4% off below 20, and 21% above. Our DFT code gives the electrons' response and force constants. A repeat uses VASP. Our own scripts take slopes where runs give only forces or Berry phases, impose symmetry and sum rules, find the modes, and apply Gonze and Lee's formulas.", "caveats": ["In our tests r²SCAN's ε∞ was 7% above measurement in GaAs, but 29% in Cu₂O, whose band edge has d states."]}, "notes": ["Our DFT code calculated the response to a field and the vibrations at Γ by perturbation theory in revPBE, for the relaxed crystal, in its magnetic order."], "caution": "Some of these results are doubtful; see the notes after them.", "values": {"electronic_permittivity": 9.62, "static_permittivity": 33.9, "refractive_index": 3.102, "birefringence": 0.03, "lowest_optical_vibration_at_Γ_in_cm⁻¹": 176, "highest_vibration_at_Γ_without_the_longitudinal_shift_in_cm⁻¹": 1149, "highest_vibration_at_Γ_with_the_longitudinal_shift_in_cm⁻¹": 1238}, "structure": {"cell": {"a": 4.688, "c": 14.832}, "sites": [["Fe", "6b", 0, 0, 0], ["B", "6a", 0, 0, 0.25], ["O", "18e", 0.2968, 0, 0.25]], "relaxed_in": "revPBE", "starting_structure": "a measured one from the Crystallography Open Database"}, "notes_on_the_results": {"notes": ["Electronic permittivity ε∞, with the ions held: 9.56 in the plane of a and b and 9.74 along c, with a mean of 9.62. Well below the gap and above the vibrations, the mean gives a refractive index of 3.102, and the birefringence is 0.030, with the higher index for a field along c. In revPBE, whose gaps are usually too narrow, the least direct gap is only 0.90 eV, so the index and the figures that follow from it may be too large. In our tests r²SCAN's ε∞ was 7% above measurement in GaAs, but 29% in Cu₂O, whose band edge has d states.", "Born charges in e, as means over directions: Fe +4.81, B +2.74 (principal values +0.81, +3.71 and +3.71), O −2.52 (principal values −3.26, −3.19 and −1.10).", "Static permittivity, with the ions free and the cell held: 31.2 in the plane of a and b and 39.3 along c, with a mean of 33.9. Of the 24.2 that the ions add to the mean, 8.75 comes from the vibration at 176 cm⁻¹ (kinetic energy 50% Fe and 42% O), 4.81 from that at 274 cm⁻¹ (81% O and 17% Fe) and 4.61 from that at 234 cm⁻¹ (50% O and 49% Fe). The polar vibrations' mean frequency, weighted by what each adds and taken over inverse squares, is 210 cm⁻¹.", "Optical vibrations at Γ, without the longitudinal shift, run from 176 to 1149 cm⁻¹, and number 27. The lowest one's kinetic energy is 50% Fe and 42% O, and the highest one's 75% B and 25% O. With the field that a long polar wave brings, the highest frequency in any direction is 1238 cm⁻¹."], "on_the_method": {"caveats": ["In revPBE, whose gaps are usually too narrow, the least direct gap is only 0.90 eV, so the index and the figures that follow from it may be too large."]}}, "run_times": {"this_calculation": ["Our DFT code, revPBE DFPT Γ-point phonons, permittivity and Born charges with their ground state (10 atoms, 245 k-points, 384-point k-mesh for the field's response in a reduced basis, spin-polarised): 3.0 min on 16 vCPUs (AMD EPYC)."]}}